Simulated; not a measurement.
{"formula": "Hf3TaRu2", "space_group": "P4/mmm", "property": "orbital make-up of the electronic states", "method": {"name": "r²SCAN, with Löwdin's projections of the states", "program": "our DFT code", "known_error": "In our tests on 61 crystals, our DFT code and VASP agreed within 0.05 eV on a centre and 1 point on a share nine times in ten, but another choice of orbitals often changes a share by 10 to 60% of itself, and typically moves a centre by 0.1 eV, or by 0.3 for an early metal's d and 0.7 for a metal's p."}, "notes": ["Our DFT code projects the states on free atoms' orbitals, made orthogonal by Löwdin's method, and our own script averages over energy, so counts and shares are approximate.", "A shell's centre is the mean energy of the middle 80% of its filled states, over all its element's atoms, and its marks are the means around their 10% and 90% points. Its count includes its share of the bonds, so a formally empty shell has one too.", "Energies are from the Fermi level, and states are counted down to −12 eV, or −17 for Hf 5d and Ta 5d. A shell may have gaps between its marks, so its centre is a mean and needn't be a level. Weight in a distant band can pull a mark far out, and the centre too.", "Densities of states are of both spins, and are converged to about 5%, except beside narrow peaks and in dips. Those at the Fermi level are averaged over about 0.1 eV, so beside a steep edge they take in its tail.", "The rest of the states lies in shells that aren't named, such as most elements' outer s, or in no orbital, as between the atoms. Most metals' empty p shells aren't projected on, so their neighbours' counts and shares take in part of that weight.", "These states are calculated without spin–orbit coupling, which would split Hf 5d and Ta 5d."], "structure": {"cell": {"a": 3.226, "c": 10.304}, "sites": [["Hf", "1a", 0, 0, 0], ["Hf", "2g", 0, 0, 0.3136], ["Ta", "1d", 0.5, 0.5, 0.5], ["Ru", "2h", 0.5, 0.5, 0.1562]], "relaxed_in": "r²SCAN", "starting_structure": "a calculated one from the Alexandria database"}, "values": {"filled_shells": {"Hf 5d": {"electrons_per_atom": 2.9, "centre_eV": -2.43, "lower_mark_eV": -4.3, "upper_mark_eV": -0.5}, "Ta 5d": {"electrons_per_atom": 4.0, "centre_eV": -1.59, "lower_mark_eV": -3.6, "upper_mark_eV": -0.3}, "Ru 4d": {"electrons_per_atom": 7.4, "centre_eV": -2.66, "lower_mark_eV": -4.2, "upper_mark_eV": -1.4}}, "states_at_the_fermi_level_per_eV_per_atom": 0.65, "mean_states_per_eV_per_atom_in_ranges_from_the_fermi_level": {"−1.5 to 0 eV": 0.83, "−0.3 to 0 eV": 0.72, "0 to 0.3 eV": 0.53, "0 to 1.5 eV": 0.65}, "shares_at_the_fermi_level_percent": {"Hf 5d": 45, "Ta 5d": 25, "Ru 4d": 12, "the rest": 18}, "states_at_the_fermi_level_per_eV_per_atom_of_its_element": {"Hf 5d": 0.58, "Ta 5d": 0.98, "Ru 4d": 0.23}}, "ground_state": {"method": "r²SCAN", "program": "our DFT code", "energy_above_hull_meV_per_atom": 52, "magnetic_order": "none"}, "notes_on_the_results": {"notes": ["Within 1.5 eV of the Fermi level the density of states, per eV and atom and averaged over about 0.1 eV, is highest (1.39) at −1.40 eV. Within 1.5 eV of the Fermi level it is lowest (0.39) at +0.50 eV."]}, "run_times": {"this_property": ["Our DFT code, r²SCAN single point with density of states (6 atoms, 484 k-points, 2,800-point k-mesh for the density of states): 41 s on 4 vCPUs (AMD EPYC)."]}}